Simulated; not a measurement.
{"formula": "Ba2Sn3Ge2", "space_group": "C2/m", "property": "Mössbauer parameters", "of": {"nucleus": "119Sn"}, "method": {"name": "r²SCAN", "program": "dft", "known_error": "In our tests its isomer shifts missed 27 measured ones by 0.12 mm/s on average, and its splittings were typically a quarter off, and too large for tin(II)."}, "notes": ["The parameters are for atoms at rest. Velocities are for the γ ray of 23.87 keV. The splitting has the sign of eQVzz, for the excited level's tabulated quadrupole moment Q of −132 mb (Stone, IAEA, INDC(NDS)-0833, 2021). A site's number counts its element's sites in the structure's order.", "The isomer shift is against CaSnO₃ or SnO₂, from the density at the nucleus by a straight line that is fitted to the measured shifts of 27 sites. How well it ranks similar crystals hasn't been tested.", "Spin–orbit coupling is left out, which can move the gradients at and beside Sn. In our tests it moved some heavy elements' by next to nothing, and Bi's in Bi₂Se₃ by over half.", "Where the asymmetry is near 1, the signs and Vzz's axis say little."], "values": {"sites": {"Sn1": {"isomer_shift_mm_per_s": 2.7, "quadrupole_splitting_mm_per_s": 2.36, "Vzz_1e21_V_per_m2": -27.4, "asymmetry": 0.5, "Vzz_axis": "at 76° to its shortest bond (to Ge)"}, "Sn2": {"isomer_shift_mm_per_s": 2.34, "quadrupole_splitting_mm_per_s": 1.16, "Vzz_1e21_V_per_m2": -12.6, "asymmetry": 0.81, "Vzz_axis": "at 77° to its shortest bond (to Ge)"}}, "mean_isomer_shift_mm_per_s": 2.46}, "structure": {"cell": {"a": 13.223, "b": 4.383, "c": 7.63, "beta": 90.36}, "sites": [["Ba", "4i", 0.3519, 0, 0.2769], ["Sn", "2a", 0, 0, 0], ["Sn", "4i", 0.3654, 0, 0.791], ["Ge", "4i", 0.0714, 0, 0.3965]], "relaxed_in": "r²SCAN", "starting_structure": "a calculated one from the Alexandria database"}, "ground_state": {"method": "r²SCAN", "program": "dft", "energy_above_hull_meV_per_atom": 82, "magnetic_order": "none"}, "notes_on_the_results": {"notes": ["By Löwdin's projections, Sn1's valence shell holds 1.58 s and 2.45 p electrons, of which the p orbital along the axis of Vzz holds 1.06 electrons, and the two across it 0.69 each on average; Sn2's valence shell holds 1.46 s and 2.58 p electrons, of which the p orbital along the axis of Vzz holds 0.99 electrons, and the two across it 0.79 each on average. These counts move charge from anions to cations, so they compare only between sites with like neighbours, and to about 0.03 electron. In our tests such counts followed large changes of a gradient, but not always those of about 10%. In a few test crystals an s electron was worth about +3.6 mm/s of shift, and a p electron −0.4."]}, "run_times": {"this_property": ["r²SCAN single point with electric field gradients, 2 runs (7 atoms): 20 s (900 k-points) and 29 s (1,800 k-points) on 16 vCPUs (AMD EPYC).", "r²SCAN single point (7 atoms, 384 k-points): 33 s on 4 vCPUs (AMD EPYC).", "Together these used 15 vCPU-minutes."]}}